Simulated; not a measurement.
{"formula": "Ca3C3Se", "space_group": "P-6m2", "property": "dielectric response", "method": {"name": "r²SCAN perturbation theory, at 0 K", "program": "dft", "known_error": "In our tests against measurements, in r²SCAN, electronic permittivities of main-group and closed-shell compounds were typically 4% too high (65 crystals), and static ones under 20 were 4% off (85, mostly measured at room temperature)."}, "notes": ["In our tests on crystals that have gaps under 1.5 eV and no Pb or Bi, the electronic permittivity was up to 40% off.", "The indices and the reflectance, at normal incidence, hold well below the gap and above the vibrations, and the polarisability is by Clausius and Mossotti's relation. A single permittivity is a mean over directions, and the single index and the reflectance follow from the mean electronic permittivity. The principal indices are listed lowest first, and the birefringence is their spread.", "Tensors have x along a and y in the plane of a and b, and a Born tensor is that of the atom at its site's listed position, with a row for each direction of the field. An element's sites are numbered in the structure's order.", "The listed frequencies are harmonic, at Γ and transverse, with each degenerate set given once. Stability away from Γ wasn't calculated.", "The static permittivity is for a cell that keeps its shape, so it leaves out any part from a piezoelectric strain.", "The remaining notes are on the crystal's structure and ground state.", "The gap in r²SCAN is typically 20 to 30% too narrow, by our tests."], "caution": "Some of these results are doubtful; see the notes after them.", "structure": {"cell": {"a": 4.076, "c": 9.236}, "sites": [["Ca", "1a", 0, 0, 0], ["Ca", "2h", "1/3", "2/3", 0.3053], ["C", "1e", "2/3", "1/3", 0], ["C", "2i", "2/3", "1/3", 0.1439], ["Se", "1b", 0, 0, 0.5]], "relaxed_in": "r²SCAN", "starting_structure": "a calculated one from the Open Quantum Materials Database"}, "values": {"static_permittivity": 15.6, "electronic_permittivity": 5.21, "ionic_permittivity": 10.4, "refractive_index": 2.28, "principal_refractive_indices": [2.149, 2.149, 2.53], "birefringence": 0.38, "reflectance_below_the_gap": 0.153, "electronic_polarisability_Å3_per_formula_unit": 18.5, "static_permittivity_tensor": [[12.4, 0, 0], [0, 12.4, 0], [0, 0, 22.1]], "electronic_permittivity_tensor": [[4.62, 0, 0], [0, 4.62, 0], [0, 0, 6.4]], "born_charges_e": [{"site": "Ca1", "mean": 1.71, "tensor": [[2.19, 0, 0], [0, 2.19, 0], [0, 0, 0.76]]}, {"site": "Ca2", "mean": 2.52, "tensor": [[2.28, 0, 0], [0, 2.28, 0], [0, 0, 3.0]]}, {"site": "C1", "mean": 0.43, "tensor": [[-1.05, 0, 0], [0, -1.05, 0], [0, 0, 3.39]]}, {"site": "C2", "mean": -2.36, "tensor": [[-1.76, 0, 0], [0, -1.76, 0], [0, 0, -3.57]]}, {"site": "Se", "mean": -2.47, "tensor": [[-2.19, 0, 0], [0, -2.19, 0], [0, 0, -3.02]]}], "infrared_active_frequencies_cm-1": [89, 107, 161, 193, 213, 342, 736, 1733], "permittivity_that_each_adds": [2.99, 0.35, 3.41, 0.16, 1.98, 1.4, 0.01, 0.11], "other_optical_frequencies_cm-1": [114, 175, 271, 1145], "highest_polar_longitudinal_frequency_cm-1": 1778}, "ground_state": {"method": "r²SCAN", "program": "dft", "energy_above_hull_meV_per_atom": 95, "magnetic_order": "none"}, "notes_on_the_results": {"notes": ["The k-mesh may be coarse for the vibrations. It wasn't refined further, since a small error in their forces would change the static permittivity by under 4%.", "Of the 10.4 that the ions add to the mean permittivity, 3.41 comes from the vibration at 161 cm⁻¹ (kinetic energy 66% Ca and 32% Se), 2.99 from that at 89 cm⁻¹ (71% Ca, 18% Se and 11% C) and 1.98 from that at 213 cm⁻¹ (57% Ca and 43% C). The polar vibrations' mean frequency, weighted by what each adds and taken over inverse squares, is 131 cm⁻¹.", "The lowest optical vibration's kinetic energy is 71% Ca, 18% Se and 11% C, and the highest one's 100% C."]}, "run_times": {"this_property": ["r²SCAN DFPT Γ-point phonons, permittivity and Born charges with their ground state (7 atoms, 147 k-points, further k-points of its own for the field's response): 16 s on 16 vCPUs (AMD EPYC)."]}}